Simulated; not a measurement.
{"formula": "MoMnGaN", "space_group": "P-3m1", "property": "relaxed structure and formation energy", "method": {"name": "r²SCAN", "program": "dft", "known_error": "On magnetic metals in our tests, it missed measured formation enthalpies by 0.08 eV per atom and volumes by 2% on average. Its competing phases and elements may have used any of our builds. Put on one zero, their energies agreed within 0.13 meV per atom in nine of ten, but about one magnetic run in fifty ended in another state."}, "notes": ["A learned potential took the relaxation's first steps, and DFT finished it. No distortion of lower symmetry was looked for, except any that an order of spins or orbitals brings, so the crystal may be unstable against one.", "The hull is built from a list of measured and predicted phases of these elements, in the same method. Most of those were relaxed by a learned potential and then loosely by DFT, which in a few left the potential's cell as it was.", "In our tests the cohesive energies of 22 transition metals missed by 0.4 eV per atom on average, and a compound carries its elements' errors in proportion.", "The states at the Fermi level are averaged over about 0.1 eV.", "A label such as N1 counts that element's sites, in the structure's order.", "Our list of phases has no other structure of this formula, so none was compared.", "r²SCAN can give a metal moments that are too large, or that the real one lacks, and can choose the wrong order."], "caution": "Some of these results are doubtful; see the notes after them.", "structure": {"cell": {"a": 2.873, "c": 13.646}, "sites": [["Mo", "2d", "1/3", "2/3", 0.1012], ["Mn", "2d", "1/3", "2/3", 0.4164], ["Ga", "2d", "1/3", "2/3", 0.7383], ["N", "1a", 0, 0, 0], ["N", "1b", 0, 0, 0.5]], "relaxed_in": "r²SCAN", "before_relaxation": {"source": "a calculated one from the Open Quantum Materials Database", "space_group": "P-3m1", "cell": {"a": 2.868, "c": 13.359}, "sites": [["Mo", "2d", "1/3", "2/3", 0.1036], ["Mn", "2d", "1/3", "2/3", 0.4211], ["Ga", "2d", "1/3", "2/3", 0.7313], ["N", "1a", 0, 0, 0], ["N", "1b", 0, 0, 0.5]]}}, "values": {"formation_energy_eV_per_atom": -0.313, "energy_above_hull_meV_per_atom": 121, "cohesive_energy_eV_per_atom": 4.43, "band_gap_eV": 0.0, "states_at_fermi_level_per_eV_per_atom": 0.56, "unenhanced_sommerfeld_coefficient_mJ_per_K2_per_mol_of_atoms": 1.33, "density_g_per_cm3": 7.99, "volume_Å3_per_atom": 12.19, "magnetic_order": "antiferromagnetic", "kind_of_order_is_decided_in_this_method": true, "net_moment_μB_per_formula_unit": 0.0, "dimensions_of_bonding": 3, "is_polar": false, "nearest_neighbours_Å": {"Mn–N": 2.01, "Mo–N": 2.16, "Mn–Ga": 2.69}, "neighbours": {"Mo": "3 N at 2.16 Å, 3 Ga at 2.75 Å and 9 Mo (6 at 2.87 and 3 at 3.22 Å)", "Mn": "3 N at 2.01 Å, 3 Ga at 2.69 Å and 9 Mn (3 at 2.82 and 6 at 2.87 Å)", "Ga": "3 Mn at 2.69 Å, 3 Mo at 2.75 Å and 6 Ga at 2.87 Å [anticuboctahedron]", "N1": "6 Mo at 2.16 Å [NMo₆ octahedron, angles 83 to 97°]", "N2": "6 Mn at 2.01 Å [NMn₆ octahedron]"}, "lowest_mixture_of_other_formulas": [{"formula": "Mo3Ga", "space_group": "Pm-3n", "share_of_atoms": 0.333, "formation_energy_eV_per_atom": -0.187, "structure_is_from": "the Materials Project"}, {"formula": "Mn3N2", "space_group": "I4/mmm", "share_of_atoms": 0.333, "formation_energy_eV_per_atom": -0.585, "structure_is_from": "the Materials Project"}, {"formula": "GaN", "space_group": "P6_3mc", "share_of_atoms": 0.233, "formation_energy_eV_per_atom": -0.653, "structure_is_from": "the Materials Project"}, {"formula": "MnGa", "space_group": "P4/mmm", "share_of_atoms": 0.1, "formation_energy_eV_per_atom": -0.236, "structure_is_from": "the Materials Project"}], "energy_above_that_mixture_meV_per_atom": 121}, "notes_on_the_results": {"notes": ["Through its 3 N, Mo shares edges with 3 Mo, and corners with 9 Mo (Mo–N–Mo 83 to 180°). Through its 3 N, Mn shares edges with 3 Mn, and corners with 9 Mn (Mn–N–Mn 91 to 180°). That count leaves out Ga.", "The formation energy is relative to bcc Mo, antiferromagnetic δ-Mn (lower in r²SCAN than its usual form), α-Ga and N₂ molecules.", "In its magnetic order, a distortion strains the crystal by up to 0.7% and shifts atoms by up to 0.04 Å, which is averaged out in the structure that is given."]}, "run_times": {"relaxation_and_ground_state": ["The learned potential PET-OMat, first guess at the structure, which DFT may not use (8 atoms): 9 s on 4 vCPUs (AMD EPYC).", "r²SCAN single point, 10 runs: from 14 s (8 atoms, 432 k-points, light settings) to 46 s (8 atoms, 972 k-points, spin-polarised) on 4 vCPUs (Intel Xeon), summing to 4.3 min.", "r²SCAN single point, 14 runs (spin-polarised): from 10 s (16 atoms, 225 k-points, light settings) to 68 s (32 atoms, 108 k-points, light settings) on 16 vCPUs (Intel Xeon), summing to 6.8 min.", "r²SCAN relaxation, 5 runs (spin-polarised): from 17 s (16 atoms, 225 k-points, 6 steps) to 59 s (16 atoms, 648 k-points, 4 steps) on 16 vCPUs (Intel Xeon), summing to 2.6 min.", "r²SCAN single point with band energies (16 atoms, 648 k-points, bands at 362 k-points, spin-polarised): 67 s on 16 vCPUs (Intel Xeon).", "Together these used 3.1 vCPU-hours."]}}